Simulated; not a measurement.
{"formula": "Rb2Np3O8(TeO3)2", "space_group": "P-1", "property": "magnetic ground state among collinear orders", "method": {"name": "r²SCAN", "program": "dft", "known_error": "On compounds of Ce, Yb and the actinides in our tests, it told rightly whether a magnet has a net moment or is an antiferromagnet in 29 of 41, and gave moments to 30 of 43 that have no magnetic order."}, "notes": ["The moments are spins alone, and a site's is that within a sphere whose radius is about 0.4 of its atom's shortest bond.", "A label such as Np1 counts that element's sites, in the structure's order.", "The values with spin–orbit coupling rest on a further run, with no atom moved and the spins started along c. All the others leave it out. A small change in an actinide's spin doesn't show that the coupling matters little.", "A partly filled 5f shell has several states in r²SCAN, and a calculation can end in one that is up to 0.1 eV per atom above the lowest, with another gap and another ranking of the magnetic orders.", "The moments on neptunium are the spins alone, without the orbital moment, which opposes the spin and is usually as large or larger. The real moments on neptunium, and their order, may be quite different, or they may vanish.", "r²SCAN puts the filled 5f levels of neptunium too high and the empty ones too low, so the real gap may be much wider than r²SCAN's, as it was by 1.5 to 2 eV in our tests of three dioxides.", "With spin–orbit coupling a gap in r²SCAN is usually too narrow, so it needn't be nearer the real one than the gap without."], "caution": "Some of these results are doubtful; see the notes after them.", "structure": {"cell": {"a": 6.953, "b": 7.148, "c": 8.223, "alpha": 106.38, "beta": 100.58, "gamma": 99.42}, "sites": [["Rb", "2i", 0.2921, 0.6153, 0.1715], ["Np", "1a", 0, 0, 0], ["Np", "2i", 0.4021, 0.8263, 0.7679], ["Te", "2i", 0.1513, 0.3169, 0.4772], ["O", "2i", 0.03, 0.7794, 0.7443], ["O", "2i", 0.0396, 0.2077, 0.9173], ["O", "2i", 0.1947, 0.5899, 0.4958], ["O", "2i", 0.3189, 0.9921, 0.031], ["O", "2i", 0.3668, 0.2645, 0.3794], ["O", "2i", 0.3855, 0.0294, 0.6844], ["O", "2i", 0.4031, 0.6126, 0.8429]], "relaxed_in": "r²SCAN", "starting_structure": "a guess, made by putting other elements into another crystal's structure, and relaxing or resizing it with learned potentials"}, "values": {"magnetic_order": "antiferromagnetic", "kind_of_order_is_decided_in_this_method": true, "net_moment_μB_per_formula_unit": 0.0, "site_moments_μB": {"Np1": [0.83, -0.83], "Np2": [0.8, -0.8], "O2": [0.04, -0.04], "O6": [0.04, -0.04], "O7": [0.04, -0.04]}, "with_spin_orbit": {"sizes_of_spin_moments_μB": {"Np": 0.74}}, "without_it_on_the_same_k_points": {"sizes_of_spin_moments_μB": {"Np": 0.81}}, "list_of_orders": [{"order": "the ground state's order (spins opposed in all of the Np2–Np2 pairs at 3.77 Å, none of the Np1–Np2 pairs at 3.84 Å, all at 4.07 Å, all of the Np2–Np2 pairs at 5.89 Å and none at 5.98 Å)", "energy_meV_per_magnetic_atom": -2.2}, {"order": "spins opposed in all of the Np2–Np2 pairs at 3.77 Å, none of the Np1–Np2 pairs at 3.84 Å, all at 4.07 Å, all of the Np2–Np2 pairs at 5.89 Å and all at 5.98 Å", "energy_meV_per_magnetic_atom": -2.2}, {"order": "spins opposed in all of the Np2–Np2 pairs at 3.77 Å, none of the Np1–Np2 pairs at 3.84 Å, all at 4.07 Å, none of the Np2–Np2 pairs at 5.89 Å and none at 5.98 Å", "energy_meV_per_magnetic_atom": -2.2}, {"order": "parallel spins", "energy_meV_per_magnetic_atom": 0}]}, "ground_state": {"method": "r²SCAN", "program": "dft", "energy_above_hull_meV_per_atom": 0}, "notes_on_the_results": {"notes": ["By their coarse meshes of k-points, the list's energies can be several meV off.", "Spins are opposed in all of the Np2–Np2 pairs at 3.77 Å and in none of the Np1–Np2 pairs at 3.84 Å. The spins form alternating (1 −1 2) layers, 3.2 Å apart.", "This is the lowest state found from 18 collinear starts. The list's distances and energies, per Np, are from rougher runs with fewer k-points, on the structure relaxed from parallel spins. With the full k-points, and relaxed only where that promised a gain, this state lies 2.2 meV per Np below parallel spins. Relaxing this order promised next to no gain, so its structure is the one to which the parallel start relaxed. The list leaves out further states, from −2.2 up.", "The ground state's band edges weren't searched for again with spin–orbit coupling, so its gap with that may be too wide."]}}